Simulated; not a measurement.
{"formula": "Cd4Al6O12S", "space_group": "I-43m", "property": "lattice thermal conductivity", "of": {"temperature_K": 600}, "method": {"name": "the phonons' Boltzmann equation with three-phonon, four-phonon and isotope scattering, and wave-like tunnelling between branches, on forces from r²SCAN", "program": "The DFT code, phono3py 4.13 and FourPhonon 1.3, with our own scripts for the force constants and the isotopes' scattering", "known_error": "In our test of r²SCAN near 300 K on 44 crystals that are bonded in three dimensions, it lay typically 13% above single crystals' measured values and 50% above polycrystals', and one in ten was off by a factor of 2. Our tests used an earlier version of our scripts."}, "notes": ["The crystal is taken as perfectly ordered, and any mixing of its elements on one kind of site, as in a solid solution, would usually lower the conductivity, and greatly if their masses differ widely.", "The conductivity is a mean over directions, for the perfect lattice as it is at 0 K, whether or not that survives to this temperature.", "The force constants were fitted to the forces in 48 randomly displaced supercells, with Born charges found by perturbation theory with r²SCAN.", "The strongest bonds set the cubic forces' share, which says little of a loosely held atom.", "The carriers' medians are weighted by the heat that each mode carries, and that of the free path needn't be the product of the other two. These medians follow whichever modes still carry the heat, so more scattering can raise them.", "Branches are counted from the lowest at each wavevector.", "The phonons' mesh has 343 wavevectors, and a listed mode's share of the heat is that of all its equivalent wavevectors together. The modes nearest Γ also stand for the longer waves that the mesh misses, so their shares, and those of the lowest frequencies, depend on the mesh.", "Tunnelling between branches is in the conductivity, and is left out of the shares of the heat and of the medians.", "Wavevectors q are in the reciprocal axes of the conventional cell.", "The remaining notes are on the crystal's structure and ground state.", "The gap in r²SCAN is typically 20 to 30% too narrow, by our tests."], "structure": {"cell": {"a": 8.843}, "sites": [["Cd", "8c", 0.1659, 0.1659, 0.1659], ["Al", "12d", 0.25, 0.5, 0], ["O", "24g", 0.1404, 0.1404, 0.4126], ["S", "2a", 0, 0, 0]], "relaxed_in": "r²SCAN", "starting_structure": "a calculated one from the Materials Project"}, "values": {"conductivity_W_per_m_K": 4.3, "isotopically_pure_conductivity_W_per_m_K": 4.3, "conductivity_in_100_nm_grains_W_per_m_K": 2.6, "frequency_below_which_heat_is_carried_in_100_nm_grains_cm-1": {"50%": 54, "90%": 302}, "percent_of_heat_by_the_lowest_three_branches_in_100_nm_grains": 67, "lattice_thermal_diffusivity_mm2_per_s": 1.7, "isochoric_heat_capacity_MJ_per_m3_K": 2.48, "heat_carriers": {"median_free_path_nm": null, "median_speed_km_per_s": 2.5, "median_lifetime_ps": null, "percent_of_heat_capacity_that_carries_half_the_heat": null}, "frequency_below_which_heat_is_carried_cm-1": {"50%": 42, "90%": 178}, "percent_of_heat_by_frequency_cm-1": {"0 to 50": 68, "50 to 100": 18, "100 to 150": 3, "150 to 200": 1, "200 to 250": 2, "250 to 300": 2, "300 to 350": 1, "over 350": 4}, "percent_of_heat_by_branch": {"1": 36, "2": 30, "3": 16, "4": 1, "5": 1, "6": 1, "7 to 69": 15}, "modes_that_carry_the_most_heat": [{"branch": 1, "at": "q = (1/7, 1/7, 0)", "equivalent_wavevectors": 12, "frequency_cm-1": 19, "speed_km_per_s": 2.5, "lifetime_ps": null, "percent_of_heat": null}, {"branch": 2, "at": "q = (1/7, 1/7, 0)", "equivalent_wavevectors": 12, "frequency_cm-1": 24, "speed_km_per_s": 3.0, "lifetime_ps": null, "percent_of_heat": null}, {"branch": 3, "at": "q = (1/7, 1/7, 0)", "equivalent_wavevectors": 12, "frequency_cm-1": 47, "speed_km_per_s": 5.9, "lifetime_ps": null, "percent_of_heat": null}, {"branch": 1, "at": "q = (2/7, 1/7, 1/7)", "equivalent_wavevectors": 24, "frequency_cm-1": 35, "speed_km_per_s": 2.5, "lifetime_ps": null, "percent_of_heat": null}, {"branch": 2, "at": "q = (2/7, 1/7, 1/7)", "equivalent_wavevectors": 24, "frequency_cm-1": 37, "speed_km_per_s": 2.6, "lifetime_ps": null, "percent_of_heat": null}, {"branch": 3, "at": "q = (2/7, 1/7, 1/7)", "equivalent_wavevectors": 24, "frequency_cm-1": 77, "speed_km_per_s": 4.2, "lifetime_ps": null, "percent_of_heat": null}, {"branch": 1, "at": "q = (3/7, 2/7, 1/7)", "equivalent_wavevectors": 48, "frequency_cm-1": 49, "speed_km_per_s": 1.8, "lifetime_ps": null, "percent_of_heat": null}, {"branch": 2, "at": "q = (2/7, 0, 0)", "equivalent_wavevectors": 6, "frequency_cm-1": 33, "speed_km_per_s": 2.9, "lifetime_ps": null, "percent_of_heat": null}], "heat_capacity_weighted_anharmonic_linewidth_percent_of_frequency": 2.7, "cubic_forces_at_classical_thermal_displacements_percent_of_harmonic": 22, "four_phonon_percent_of_heat_carrying_phonons_scattering": 14, "tunnelling_percent_of_conductivity": 11}, "ground_state": {"method": "r²SCAN", "program": "dft", "energy_above_hull_meV_per_atom": 0, "magnetic_order": "none"}, "notes_on_the_results": {"notes": ["The isotopes' scattering is by Tamura's formula, with each atom's density of modes from our own sum over 14,492 wavevectors, in place of phono3py's widths. The Boltzmann equation's time includes two further solutions that were made as checks.", "The conductivity may not be converged, since the mesh of phonons has only 343 wavevectors.", "In a piezoelectric crystal single modes' lifetimes are sensitive to the dynamical quadrupoles, which are left out. So the listed modes have no lifetimes or shares of the heat, and only the speed is given for the carriers.", "The conductivity would be 16% higher without four-phonon scattering, and unchanged in the relaxation-time approximation.", "Our own correction for the longest sound waves, which phono3py's mesh samples poorly, gives 18% of the conductivity.", "The grains' walls are taken to scatter every phonon. The conductivity in grains includes 0.46 W/(m K) of tunnelling, which was calculated again with the walls' scattering added to the modes' widths.", "Tunnelling isn't calculated again for the mean values without four-phonon scattering and with one isotope of each element, but is held at 0.46 W/(m K).", "By the fitted force constants, the lowest optical mode at Γ is 81 cm⁻¹, with 79% of its kinetic energy on Cd and 15% on O; and the lowest mode of the waves that double the cell, at N, is 56 cm⁻¹, with 66% of its kinetic energy on Cd, 18% on O and 16% on Al. A mode can be low because its atoms are heavy, so these shares needn't show which atom is held most loosely.", "A separate calculation of its harmonic spectrum, by frozen waves, found no imaginary mode at its own wavevectors."]}, "run_times": {"this_property": ["Drawing of randomly displaced supercells: 1 s on 4 vCPUs (AMD EPYC).", "r²SCAN single point, 46 runs: from 7 s (69 atoms, 4 k-points) to 30 s (115 atoms, 2×2×2 k-mesh) on 16 vCPUs (AMD EPYC), summing to 9.1 min.", "r²SCAN single point, 6 runs: from 15 s (92 atoms, 1 k-point) to 19 s (115 atoms, 1 k-point) on 4 vCPUs (AMD EPYC), summing to 99 s.", "r²SCAN DFPT permittivity and Born charges with their ground state (23 atoms, 3×3×3 k-mesh, further k-points of its own for the field's response): 16 s on 16 vCPUs (AMD EPYC).", "phono3py and FourPhonon, phonon Boltzmann transport with three-phonon scattering and randomly sampled four-phonon processes, after a fit of force constants to given forces (23 atoms, 343 three-phonon q-points): 3.4 min on 16 vCPUs (AMD EPYC).", "Together these used 3.5 vCPU-hours."]}}